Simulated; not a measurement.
{"formula": "CsGeI3", "space_group": "R3m", "property": "a U for most anions' p and metals' d shells, and the gap", "method": {"name": "ACBN0, starting from the crystal as relaxed in r²SCAN+rVV10", "program": "Octopus 16.4; Quantum ESPRESSO 7.5", "run_in": "PBEsol+U by ACBN0", "as_run": ["Octopus calculated a U, less its J, for each shell below, from its own orbitals and occupations by ACBN0, self-consistently in PBEsol, without spin or spin–orbit coupling and with no atom moved."], "by_quantity": ["band gap: PBEsol with ACBN0's U's"], "in_general": "ACBN0 gives most anions' p shells and most metals' filled or filling d shells a U, from their Hartree–Fock energy, self-consistently in PBEsol without spin–orbit coupling. Its orbitals aren't orthogonalised, which can change gaps by 1 eV. A magnet starts from its ground state's order, and its orbitals' states aren't searched. On 67 crystals, four magnetic, our tests missed measured gaps by 0.5 eV on average, and by up to 2.4. Octopus calculates the U's and the bands, and Quantum ESPRESSO checks the gap with the same U's. Our own scripts read the gaps from them."}, "notes": ["Octopus calculated a U, less its J, for each shell below, from its own orbitals and occupations by ACBN0, self-consistently in PBEsol, without spin or spin–orbit coupling and with no atom moved.", "Hubbard U: Ge 3d 20.76 and I 5p 4.06 eV. No other shell gets one. A state counts towards a U by its share on that shell, so the U is smaller, often by half, where the shell's band mixes with another.", "The band edges were sought on the k-mesh, and at the ground state's own edges and nearest valleys."], "values": {"band_gap_by_ACBN0_in_eV": 1.29, "mean_U_of_the_most_electronegative_anion's_p_shell_by_ACBN0_in_eV": 4.1}, "structure": {"cell": {"a": 8.322, "c": 10.51}, "sites": [["Cs", "3a", 0, 0, 0], ["Ge", "3a", 0, 0, 0.4682], ["I", "9b", 0.1657, 0.8343, 0.3367]], "relaxed_in": "r²SCAN+rVV10", "starting_structure": "a measured one from the Crystallography Open Database"}, "notes_on_the_results": {"notes": ["Band gap: those U's give 1.29 eV (Quantum ESPRESSO, which checks it, gives 1.29 eV). It is direct. In plain PBEsol, on the same structure, the gap is 0.70 eV."]}, "run_times": {"this_calculation": ["Octopus, PBEsol ACBN0 self-consistent DFT+U ground state with a second run without U (5 atoms, 4×4×4 k-mesh, 36×36×36 real-space grid): 6.8 min on 16 vCPUs (AMD EPYC)."]}}